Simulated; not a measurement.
{"formula": "CuBS2", "space_group": "I-42d", "property": "surface energy and band edges", "of": {"face": "(1 0 2)", "termination": "S, with Cu2B2S2 at 0.18 Å beneath it as cut"}, "method": {"name": "r²SCAN on a slab, with HSE06 for the band edges that are marked so", "program": "dft", "known_error": "In our tests on ten faces, ionisation energies were on average 0.4 eV off in HSE06 and 0.8 in r²SCAN, and up to 1.1 and 1.7 too low (MgO), and seven faces' affinities 0.3 and 0.4 eV off on average, and up to 0.9 and 1.2; the surface energy is untested."}, "notes": ["The band edges are the crystal's own, and leave out the face's states in the gap.", "The cut breaks 6.0 B–S (1.95 Å) and 6.0 Cu–S (2.26 Å) bonds per nm², for the two new faces together.", "The slab is bare and stoichiometric. A learned potential (PET-OMat) chose its cut and starting positions, from which r²SCAN relaxed it, with its middle held. A reconstruction may have been missed.", "The remaining notes are on the crystal's structure and ground state.", "r²SCAN puts Cu's and Ag's filled d levels too high, so such a compound's gap is typically 0.6 to 1.1 eV too narrow, and can close."], "values": {"surface_energy_J_per_m2": 0.47, "ionisation_energy_eV": 5.43, "electron_affinity_eV": 3.48, "ionisation_energy_hse06_eV": 6.02, "electron_affinity_hse06_eV": 3.26, "gap_at_face_eV": 0.99, "filled_surface_states_above_valence_top_eV": 0.26, "empty_surface_states_below_conduction_bottom_eV": 0.7, "tensile_surface_stress_averaged_over_directions_N_per_m": 0.3, "outer_atoms_move_out_from_slab_middle_A": {"S": 0.25}}, "structure": {"cell": {"a": 4.988, "c": 9.041}, "sites": [["Cu", "4a", 0, 0, 0], ["B", "4b", 0, 0, 0.5], ["S", "8d", 0.303, 0.25, 0.125]], "relaxed_in": "r²SCAN", "starting_structure": "a calculated one from the Materials Project", "slab": {"atoms": 80, "thickness_A": 16.7, "surface_cell": {"a": 4.99, "b": 13.46, "gamma": 90.0}}}, "ground_state": {"method": "r²SCAN", "program": "dft", "energy_above_hull_meV_per_atom": 0, "magnetic_order": "none"}, "run_times": {"this_property": ["The learned potential PET-OMat, first guess at the structure, which DFT may not use (8 atoms): 11 s on 4 vCPUs (Intel Xeon).", "The learned potential PET-OMat, screening and relaxations of candidate slabs, 3 runs (at most 128 atoms): from 81 s (1 face) to 3.9 min (13 faces) on 16 vCPUs, summing to 6.8 min.", "r²SCAN relaxation in a fixed cell, 8 runs (cell with vacuum): from 53 s (32 atoms, 8 k-points, 5 steps) to 18 min (96 atoms, 4 k-points, 11 steps) on 16 vCPUs (AMD EPYC), summing to 48 min.", "r²SCAN single point, 7 runs: from 4 s (8 atoms, 112 k-points) to 23 s (32 atoms, 6 k-points, cell with vacuum) on 4 vCPUs (AMD EPYC), summing to 98 s.", "r²SCAN single point, 13 runs: from 25 s (40 atoms, 16 k-points, cell with vacuum) to 31 min (96 atoms, 36 k-points, cell with vacuum) on 16 vCPUs, summing to 54 min.", "r²SCAN single point with band energies, 4 runs (cell with vacuum): from 2.8 min (40 atoms, 16 k-points, bands at 38 k-points) to 18 min (96 atoms, 9 k-points, bands at 14 k-points) on 16 vCPUs (AMD EPYC), summing to 31 min.", "r²SCAN single point with band energies (8 atoms, 75 k-points, bands at 1 k-point): 2 s on 4 vCPUs (AMD EPYC).", "HSE06 single point with band energies (8 atoms, 75 k-points, bands at 2 k-points): 13 s on 16 vCPUs (AMD EPYC).", "HSE06 single point, 4 runs (cell with vacuum): from 2.6 min (24 atoms, 9 k-points) to 3.4 h (56 atoms, 8 k-points) on 16 vCPUs, summing to 4.3 h.", "Together these used 106 vCPU-hours.", "These runs were for 4 cuts of its faces together."]}}